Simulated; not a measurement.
{"formula": "La5CoAl2", "space_group": "Pbam", "property": "Bader charges", "method": {"name": "r²SCAN, with Bader's analysis of the density", "program": "our DFT code", "known_error": "In our tests on over 100 crystals, our DFT code's and VASP's mean charges of an element differed by 0.01 e in the median, and by about 0.3 e at most, in perchlorates, where our DFT code's match a calculation with all the electrons."}, "notes": ["Sites are numbered by element in the order of the structure's list, and are given only where an element's atoms differ by 0.05 e or more.", "A Bader charge is not an oxidation state: in a salt it's usually smaller, and in an alloy it also counts how the atoms share the space.", "Our own script averages the atoms' charges, and gives any maximum of the density on a bond between two like atoms of a non-metal or metalloid to those atoms.", "Electrons between the atoms, as in an electride, count as an atom's unless the density has a maximum there.", "The remaining notes are on the crystal's structure and ground state.", "r²SCAN puts the magnetic metals Cr, Fe and Co too low in energy beside many of their compounds, so one that has been made can seem unstable, most of all where that element is among its competing phases."], "structure": {"cell": {"a": 8.118, "b": 12.046, "c": 4.896}, "sites": [["La", "2a", 0, 0, 0], ["La", "4g", 0.1276, 0.307, 0], ["La", "4h", 0.185, 0.573, 0.5], ["Co", "2c", 0, 0.5, 0], ["Al", "4h", 0.0793, 0.8369, 0.5]], "relaxed_in": "r²SCAN", "starting_structure": "a calculated one from the Alexandria database"}, "values": {"mean_charges_e": {"La": 0.96, "Co": -1.72, "Al": -1.54}, "charges_of_unlike_sites_e": {"La1": 0.83, "La2": 1.02, "La3": 0.97}, "mean_basin_volumes_Å3": {"La": 27.9, "Co": 27.8, "Al": 35.9}}, "ground_state": {"method": "r²SCAN", "program": "our DFT code", "energy_above_hull_meV_per_atom": 73, "magnetic_order": "none"}, "run_times": {"this_property": ["Our DFT code, r²SCAN single point with Bader charges (16 atoms, 192 k-points): 32 s on 16 vCPUs (AMD EPYC)."]}}